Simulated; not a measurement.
{"formula": "MoSe2", "space_group": "R3m", "property": "self-trapping of a carrier as a small polaron", "of": {"carrier": "electron"}, "method": {"name": "r²SCAN+rVV10 supercell at one k-point, searched from several distortions in PBEsol, with the carrier's self-interaction avoided by taking its energy from an orbital of the distorted, neutral cell and its forces from a run with a twentieth of it", "program": "VASP 6.6.1, with our DFT code for the permittivities", "known_error": "In 34 cases in oxides and halides, of which only three were free holes, it agreed with measurement on whether a carrier traps itself."}, "notes": ["A starting distortion around a single atom was calculated for Mo, and for no other element."], "caution": "The crystal's structure or ground state is in some doubt; see the notes after the results.", "structure": {"cell": {"a": 3.308, "c": 19.602}, "sites": [["Mo", "3a", 0, 0, 0], ["Se", "3a", 0, 0, 0.2489], ["Se", "3a", 0, 0, 0.4178]], "relaxed_in": "r²SCAN+rVV10", "starting_structure": "a calculated one from the Open Quantum Materials Database"}, "values": {"trapping_energy_eV": 0.0}, "ground_state": {"method": "r²SCAN+rVV10", "program": "our DFT code", "energy_above_hull_meV_per_atom": 0, "magnetic_order": "none"}, "notes_on_the_results": {"notes": ["The supercell has 48 atoms, and its images lie 10.1 Å apart. In that cell, at one mean-value k-point, away from Γ, VASP relaxed two starting distortions with PBEsol, in which none bound the electron, and then the likeliest of them with r²SCAN+rVV10. In r²SCAN+rVV10, at that k-point, the undistorted cell's lowest empty orbital is 77% on Mo and 23% on Se, counting only what lies within spheres about the atoms, which would miss much of it if it is s-like.", "No self-trapped electron was found. From the likeliest starting structure it spread too far to count as localised in both functionals, even when the forces that it exerts on the atoms were artificially increased. So the trapping energy is given as 0. A large polaron, wider than the cell, isn't ruled out.", "The remaining notes are on the crystal's structure and ground state.", "At its size, the gap in r²SCAN+rVV10 is typically 20 to 40% too narrow, by our tests, and can be under half the real one."]}, "run_times": {"this_property": ["Our DFT code, r²SCAN single point, 2 runs (3 atoms): 2 s (196 k-points) and 3 s (722 k-points) on 4 vCPUs (AMD EPYC).", "Our DFT code, r²SCAN single point with band energies, 3 runs (3 atoms, 196 k-points): from 3 s (bands at 19 k-points) to 4 s (bands at 112 k-points) on 4 vCPUs (AMD EPYC), summing to 10 s.", "Our DFT code, r²SCAN DFPT Γ-point phonons, permittivity and Born charges with their ground state (3 atoms, 256 k-points, 256-point k-mesh for the density and further k-points of its own for the field's response): 13 s on 4 vCPUs (AMD EPYC)."]}}